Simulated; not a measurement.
{"formula": "Mn2Pd2Pt", "space_group": "Immm", "property": "electric field gradients and quadrupole couplings", "method": {"name": "r²SCAN", "program": "our DFT code", "known_error": "These runs use our DFT code's usual PAW data, as the ground state did."}, "notes": ["The gradients are for atoms at rest. Vzz is the tensor's principal value of largest size. A coupling is the size of eQVzz/h, for the isotope's tabulated quadrupole moment Q (Stone, IAEA, INDC(NDS)-0833, 2021).", "Spin–orbit coupling is left out, which can move the gradients at and beside Pt. In our tests it moved some heavy elements' by next to nothing, and Bi's in Bi₂Se₃ by over half.", "We haven't compared a gradient at Pt with measurement, so the known error doesn't cover it.", "The gradients are those of the magnetic state, whose order, uneven filling of the orbitals or slight distortion can give a site a gradient or an asymmetry that the structure's symmetry forbids. Where it makes a site's atoms differ, the largest is given. An NQR line leaves out the hyperfine field of that order, which would split it.", "The remaining notes are on the crystal's structure and ground state.", "r²SCAN can give a metal moments that are too large, or that the real one lacks, and can choose the wrong order.", "r²SCAN's large moments on Mn made several metals' volumes over 5% too large in our tests."], "caution": "Some of these results are doubtful; see the notes after them.", "structure": {"cell": {"a": 2.834, "b": 3.664, "c": 14.277}, "sites": [["Mn", "4i", 0, 0, 0.3983], ["Pd", "4i", 0, 0, 0.1959], ["Pt", "2a", 0, 0, 0]], "relaxed_in": "r²SCAN", "starting_structure": "a calculated one from the Alexandria database"}, "values": {"sites": {"Mn": {"Vzz_1e21_V_per_m2": -1.88, "asymmetry": 0.61, "isotope": "55Mn", "quadrupole_coupling_size_MHz": 15.0, "highest_NQR_line_MHz": 4.23}, "Pd": {"Vzz_1e21_V_per_m2": 2.22, "asymmetry": 0.33, "isotope": "105Pd", "quadrupole_coupling_size_MHz": 35.4, "highest_NQR_line_MHz": 10.4}, "Pt": {"Vzz_1e21_V_per_m2": 12.8, "asymmetry": 0.63, "Vzz_axis": "along b"}}}, "ground_state": {"method": "r²SCAN", "program": "our DFT code", "energy_above_hull_meV_per_atom": 35, "magnetic_order": "antiferromagnetic"}, "notes_on_the_results": {"notes": ["By Löwdin's projections in our DFT code, Pt's d orbitals hold 9.18 electrons, and dxy + dx²−y² − (dxz + dyz)/2 − dz² is −0.04, with z along the axis of Vzz. These counts move charge from anions to cations, so they compare only between sites with like neighbours, and to about 0.03 electron. A positive imbalance makes Vzz more positive, but uneven p orbitals, which aren't counted, often outweigh it.", "The gradient at Pd and Pt is what is left of large parts that cancel. In our repeats of gradients over 0.3 × 10²¹ V/m² that passed our other checks, our DFT code's and VASP's sizes differed by over a quarter at 3 of 36 sites of Pd.", "At Mn and Pd, a coarser mesh of k-points may change the gradient by up to a quarter, or by 0.04 × 10²¹ V/m² where it is small.", "The remaining notes are on the crystal's structure and ground state.", "In its magnetic order, a distortion shifts atoms by up to 0.02 Å, which is averaged out in the structure that is given."]}, "run_times": {"this_property": ["Our DFT code, r²SCAN single point with electric field gradients, 3 runs (10 atoms, 3,240 k-points, spin-polarised): 3.1 to 4.0 min each on 16 vCPUs (Intel Xeon), summing to 11 min.", "Our DFT code, r²SCAN search for the lowest filling of the orbitals with electric field gradients (10 atoms, 3,240 k-points, spin-polarised): 5.7 min on 16 vCPUs (Intel Xeon).", "Our DFT code, r²SCAN single point with electric field gradients on a coarser k-mesh as a check, 3 runs (10 atoms, 1,440 k-points, spin-polarised): 53 s to 2.8 min each on 16 vCPUs (Intel Xeon), summing to 5.7 min.", "Our DFT code, r²SCAN search for the lowest filling of the orbitals with electric field gradients on a coarser k-mesh as a check (10 atoms, 1,440 k-points, spin-polarised): 74 s on 16 vCPUs (Intel Xeon).", "Our DFT code, r²SCAN single point (10 atoms, 675 k-points, spin-polarised): 1.9 min on 16 vCPUs (Intel Xeon).", "Together these used 6.7 vCPU-hours."]}}